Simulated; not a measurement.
{"formula": "MnCr2V3(PO4)6", "space_group": "P1", "property": "Bader charges", "method": {"name": "r²SCAN+U (U = 1.7 eV on Mn, 1 eV on Cr and 1 eV on V), with Bader's analysis of the density", "program": "our DFT code", "known_error": "In our tests on over 100 crystals, our DFT code's and VASP's mean charges of an element differed by 0.01 e in the median, and by about 0.3 e at most, in perchlorates, where our DFT code's match a calculation with all the electrons."}, "notes": ["Sites are numbered by element in the order of the structure's list, and are given only where an element's atoms differ by 0.05 e or more.", "A Bader charge is not an oxidation state: in a salt it's usually smaller, and in an alloy it also counts how the atoms share the space.", "Our own script averages the atoms' charges, and gives any maximum of the density on a bond between two like atoms of a non-metal or metalloid to those atoms.", "The remaining notes are on the crystal's structure and ground state.", "In our tests on oxides, the gap in r²SCAN with a U missed measured ones by 0.5 eV on average, and was about as often too wide as too narrow.", "r²SCAN+U can choose the wrong magnetic order, or give one to a crystal that really has none.", "With a U, an order of the d orbitals can distort a crystal far more than it really does."], "caution": "The crystal's structure or ground state is in some doubt; see the notes after the results.", "structure": {"cell": {"a": 8.283, "b": 8.286, "c": 8.292, "alpha": 62.56, "beta": 62.38, "gamma": 62.4}, "sites": [["Mn", "1a", 0, 0, 0], ["Cr", "1a", 0.1482, 0.1469, 0.1483], ["Cr", "1a", 0.6474, 0.6439, 0.6484], ["V", "1a", 0.289, 0.2908, 0.2889], ["V", "1a", 0.5018, 0.4995, 0.5042], ["V", "1a", 0.7902, 0.7883, 0.7953], ["P", "1a", 0.101, 0.6937, 0.4006], ["P", "1a", 0.2004, 0.5954, 0.8989], ["P", "1a", 0.4005, 0.0994, 0.6957], ["P", "1a", 0.5979, 0.897, 0.2041], ["P", "1a", 0.6934, 0.3972, 0.1018], ["P", "1a", 0.9001, 0.2003, 0.5985], ["O", "1a", 0.0404, 0.6447, 0.8273], ["O", "1a", 0.0519, 0.2143, 0.3924], ["O", "1a", 0.0984, 0.8937, 0.2547], ["O", "1a", 0.1434, 0.5395, 0.3248], ["O", "1a", 0.1806, 0.7415, 0.9692], ["O", "1a", 0.2128, 0.3907, 0.0489], ["O", "1a", 0.2538, 0.0967, 0.8964], ["O", "1a", 0.2578, 0.6347, 0.4864], ["O", "1a", 0.3302, 0.139, 0.5404], ["O", "1a", 0.3933, 0.0491, 0.2137], ["O", "1a", 0.4054, 0.5711, 0.7397], ["O", "1a", 0.4862, 0.2564, 0.6384], ["O", "1a", 0.539, 0.3233, 0.1411], ["O", "1a", 0.5556, 0.8951, 0.713], ["O", "1a", 0.5718, 0.7373, 0.4076], ["O", "1a", 0.6335, 0.4836, 0.2583], ["O", "1a", 0.6507, 0.8239, 0.0436], ["O", "1a", 0.708, 0.5503, 0.8985], ["O", "1a", 0.7399, 0.4051, 0.5723], ["O", "1a", 0.7438, 0.9656, 0.1873], ["O", "1a", 0.8304, 0.0399, 0.6489], ["O", "1a", 0.8942, 0.2509, 0.0999], ["O", "1a", 0.8978, 0.7065, 0.5557], ["O", "1a", 0.9697, 0.1852, 0.7428]], "relaxed_in": "r²SCAN+U (U = 1.7 eV on Mn, 1 eV on Cr and 1 eV on V)", "starting_structure": "a calculated one from the Materials Project"}, "values": {"mean_charges_e": {"Mn": 1.64, "Cr": 1.99, "V": 2.14, "P": 3.9, "O": -1.48}, "charges_of_unlike_sites_e": {"V1": 2.07, "V2": 2.28, "V3": 2.07, "O1": -1.5, "O2": -1.46, "O3": -1.5, "O4": -1.49, "O5": -1.54, "O6": -1.47, "O7": -1.5, "O8": -1.41, "O9": -1.51, "O10": -1.47, "O11": -1.43, "O12": -1.39, "O13": -1.49, "O14": -1.46, "O15": -1.43, "O16": -1.41, "O17": -1.49, "O18": -1.47, "O19": -1.43, "O20": -1.54, "O21": -1.52, "O22": -1.5, "O23": -1.47, "O24": -1.54}, "mean_basin_volumes_Å3": {"Mn": 9.8, "Cr": 8.8, "V": 7.5, "P": 2.8, "O": 14.7}}, "ground_state": {"method": "r²SCAN+U", "program": "our DFT code", "energy_above_hull_meV_per_atom": 72, "magnetic_order": "antiferromagnetic", "kind_of_order_is_decided_in_this_method": false}, "notes_on_the_results": {"notes": ["The remaining notes are on the crystal's structure and ground state.", "The crystal's structure is within 0.1 Å of space group R3.", "The crystal's relaxation began in space group R3 with 36 atoms in the primitive cell, and didn't keep that symmetry.", "The magnetic order is undecided, since the lowest states are too close to rank with confidence."]}, "run_times": {"this_property": ["Our DFT code, r²SCAN+U single point with Bader charges (72 atoms, 72 k-points, spin-polarised): 28 min on 16 vCPUs (AMD EPYC)."]}}